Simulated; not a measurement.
{"material": "PtTe₂ on GaN(10-10)", "family": "contacts to nitride semiconductors", "design": {"semiconductor": "GaN", "face": "(10-10)", "contact": "PtTe2"}, "name": "PtTe₂ on GaN(10-10)", "semiconductor": "GaN", "semiconductor_face": "(10-10)", "contact": "PtTe2", "contact_structure": "relaxed from COD 1537197", "contact_space_group": "P-3m1", "spin": "none, so any magnetic order is left out", "terminating_element": null, "segregated_element": null, "method": "Periodic cells of alternating semiconductor and contact, each with two interfaces and its own orientation of the contact, which takes the strain. The learned potential PET-MAD chose each cell's endings and arrangement. Our DFT code then relaxed all but the semiconductor's middle in r²SCAN (PAW, 480 eV). A barrier joins r²SCAN's Fermi level to the bulk's HSE06 band edges through the electrostatic potential in that middle, with spin–orbit coupling in the valence edge. It and the interface energy are means of the cell's two interfaces. The interface energy is against the bulk semiconductor and the strained contact, whose strain energy is the learned potential's, at the chemical potentials given, which are in the middle of any range that is left free, and against the pure element for any added atoms. That with no reservoir has each cell at the potentials that favour it least, of those that the two crystals allow. A relaxation has settled once its forces are under 0.12 eV/Å and the next step promises under 0.03 eV, or once they are under 0.35 eV/Å and two steps have gained under 0.03 eV.", "check_against_measurements": {"summary": "This method failed its comparison with measurements on such contacts. Against published electron barriers of 13 contacts on GaN and AlN, it was 1.16 eV off (root mean square), though studies of n-type and p-type layers differ by more than that among themselves. Within one study, the difference between two contacts was 1.00 eV off, which is worse than the 0.42 eV of predicting none. AlGaN₂, BN, most compounds and interface energies are unchecked. That comparison came before the search was made to favour stoichiometric faces, and a rerun of most of its cases was still worse than predicting none. The calculated gaps of GaN and AlN are 3.15 and 5.61 eV, against a measured 3.43 (Liu et al., MRS Proceedings) and 6.02 (Physical Review B 82, 075208, 2010). So these values are this method's, and aren't known to be a real contact's.", "properties": {}}, "notes": ["every interface is clean and at 0 K; the search lets the outer 3 to 4 Å of each crystal mix, which for a reactive metal can take up most or all of the contact, as that may be only 11 Å thick", "the search is short and can miss the lowest arrangement, and the barriers have no image lowering or band bending", "the k-mesh is shifted to leave out the zone's centre, so states at a band's very edge aren't sampled; a negative barrier means that the Fermi level lies in the band, and its size is rough", "VASP supplied the band edges' small steps from the k-mesh to the true extrema, and the spin–orbit shift", "in choosing the cells, any more or less N than a stoichiometric face has was priced at whichever end of the semiconductor's range of chemical potentials favours it least"], "electron_barrier_eV": 1.41, "hole_barrier_eV": 1.74, "hse06_band_gap_eV": 3.15, "interface_energy_J_per_m2": 1.79, "interface_energy_with_no_reservoir_J_per_m2": 2.01, "values_are": "means over the cells", "cells_without_a_result": 0, "barrier_standard_error_eV": 0.3, "barrier_standard_error_is": "from these cells' scatter", "chemical_potentials_against_the_elements_eV": {"Ga": -0.65, "N": -0.65, "Pt": -0.64, "Te": -0.32}, "cells": [{"contact_face": "(10-10)", "contact_strains_percent": [5.1, -5.7], "area_angstrom2": 66.2, "formula": "Ga65N64Pt13Te24", "electron_barrier_eV": 1.72, "hole_barrier_eV": 1.44, "interface_energy_J_per_m2": 1.81, "rough_electron_barriers_at_the_semiconductors_upper_and_lower_faces_from_the_field_in_its_middle_eV": [1.61, 1.83], "k_mesh": [6, 2, 1], "largest_force_eV_per_angstrom": 0.092, "relaxation_settled": true, "thickest_mixed_layer_angstrom": 0.0, "contact_atoms": 37, "contact_atoms_over_3.6_angstrom_from_the_semiconductors": 26, "structure_from_the_learned_potential": {"lattice_angstrom": [[0.0, 5.194, 0.0], [-12.754, 0.0, 0.0], [2.66, 0.96, 37.206]], "species": ["Te", "Te", "Te", "Te", "Te", "Te", "Pt", "Pt", "Pt", "Pt", "N", "N", "Ga", "Ga", "N", "Ga", "N", "Ga", "Ga", "N", "Ga", "Ga", "N", "N", "Ga", "N", "N", "Ga", "N", "N", "Ga", "Ga", "Ga", "N", "Ga", "Ga", "N", "N", "N", "N", "Ga", "Ga", "Ga", "N", "Ga", "N", "Ga", "N", "Ga", "N", "Ga", "N", "Ga", "N", "Ga", "N", "Ga", "N", "Ga", "N", "Ga", "N", "Ga", "N", "Ga", "N", "Ga", "N", "Ga", "N", "Ga", "N", "Ga", "N", "Ga", "N", "Ga", "N", "Ga", "N", "Ga", "N", "Ga", "N", "Ga", "N", "Ga", "N", "Ga", "N", "Ga", "N", "Ga", "N", "Ga", "N", "Ga", "N", "Ga", "N", "Ga", "N", "Ga", "N", "Ga", "N", "Ga", "Ga", "Ga", "N", "N", "N", "Ga", "N", "Ga", "Ga", "N", "N", "N", "N", "Ga", "Ga", "Ga", "Ga", "N", "N", "N", "N", "Ga", "Ga", "Ga", "N", "N", "N", "Ga", "Ga", "N", "Ga", "Ga", "Te", "Te", "Te", "Te", "Te", "Te", "Pt", "Pt", "Pt", "Te", "Te", "Te", "Te", "Te", "Te", "Pt", "Pt", "Pt", "Te", "Te", "Te", "Te", "Te", "Te", "Pt", "Pt", "Pt"], "cartesian_positions_angstrom": [[-5.3, 3.095, -14.432], [-1.092, 3.089, -14.427], [-9.576, 2.934, -14.159], [-7.174, 0.287, -13.22], [-11.967, 0.286, -13.224], [-3.194, 0.681, -12.91], [-5.397, 1.76, -11.942], [-0.986, 1.762, -11.945], [-10.98, 2.058, -11.687], [-8.15, 2.051, -11.674], [-1.563, 3.182, -10.268], [-4.817, 3.182, -10.267], [-4.84, 5.146, -10.168], [-1.541, 5.146, -10.169], [-11.134, 3.355, -10.041], [-11.135, 0.092, -10.023], [-7.996, 3.357, -10.037], [-7.996, 0.092, -10.021], [-3.189, 2.565, -9.371], [-3.19, 0.582, -9.297], [-0.011, 2.626, -9.226], [-6.365, 2.626, -9.222], [-0.009, 0.649, -9.145], [-6.369, 0.649, -9.142], [-9.565, 2.673, -9.135], [-9.567, 0.707, -9.084], [-3.189, 3.207, -7.464], [-3.189, 5.169, -7.418], [-0.009, 3.235, -7.354], [-6.368, 3.235, -7.352], [-0.009, 5.184, -7.319], [-6.369, 5.184, -7.317], [-9.566, 5.204, -7.27], [-9.566, 3.26, -7.283], [-1.618, 2.589, -6.473], [-4.758, 2.589, -6.472], [-4.757, 0.63, -6.451], [-1.62, 0.63, -6.452], [-11.176, 0.649, -6.405], [-7.956, 0.649, -6.405], [-7.954, 2.602, -6.42], [-11.177, 2.602, -6.421], [-4.775, -0.002, -4.606], [-4.778, 3.231, -4.618], [-1.601, -0.002, -4.607], [-1.6, 3.231, -4.618], [-11.163, -0.001, -4.578], [-11.163, 3.242, -4.584], [-7.967, -0.001, -4.578], [-7.968, 3.242, -4.584], [-6.377, 2.599, -3.682], [-6.377, 0.642, -3.682], [-3.188, 2.599, -3.682], [-3.188, 0.642, -3.682], [0.0, 2.599, -3.682], [0.0, 0.642, -3.682], [-9.565, 2.599, -3.682], [-9.565, 0.642, -3.682], [-3.188, 0.002, -1.841], [-3.188, 3.239, -1.841], [0.0, 0.002, -1.841], [0.0, 3.239, -1.841], [-9.565, 0.002, -1.841], [-9.565, 3.239, -1.841], [-6.377, 0.002, -1.841], [-6.377, 3.239, -1.841], [-4.783, 2.599, -0.92], [-4.783, 0.642, -0.92], [-1.594, 2.599, -0.92], [-1.594, 0.642, -0.92], [-11.16, 2.599, -0.92], [-11.16, 0.642, -0.92], [-7.971, 2.599, -0.92], [-7.971, 0.642, -0.92], [-1.594, 0.002, 0.92], [-1.594, 3.239, 0.92], [-11.16, 0.002, 0.92], [-11.16, 3.239, 0.92], [-7.971, 0.002, 0.92], [-7.971, 3.239, 0.92], [-4.783, 0.002, 0.92], [-4.783, 3.239, 0.92], [-3.188, 2.599, 1.841], [-3.188, 0.642, 1.841], [0.0, 2.599, 1.841], [0.0, 0.642, 1.841], [-9.565, 2.599, 1.841], [-9.565, 0.642, 1.841], [-6.377, 2.599, 1.841], [-6.377, 0.642, 1.841], [0.0, 0.002, 3.682], [0.0, 3.239, 3.682], [-9.565, 0.002, 3.682], [-9.565, 3.239, 3.682], [-6.377, 0.002, 3.682], [-6.377, 3.239, 3.682], [-3.188, 0.002, 3.682], [-3.188, 3.239, 3.682], [-1.604, 2.598, 4.59], [-1.596, 0.643, 4.599], [-11.159, 2.594, 4.568], [-11.16, 0.644, 4.579], [-7.961, 2.598, 4.59], [-7.97, 0.643, 4.6], [-4.782, 2.599, 4.619], [-4.783, 0.638, 4.616], [-11.159, 5.191, 6.401], [-7.936, 5.205, 6.44], [-1.628, 5.205, 6.44], [-11.159, 3.238, 6.408], [-1.621, 3.246, 6.436], [-7.944, 3.246, 6.437], [-4.782, 5.205, 6.476], [-4.782, 3.242, 6.474], [-0.019, 2.59, 7.265], [-9.545, 2.591, 7.266], [-9.573, 0.644, 7.307], [-12.746, 0.643, 7.307], [-6.374, 0.641, 7.398], [-3.192, 0.641, 7.398], [-3.196, 2.595, 7.401], [-6.367, 2.595, 7.401], [-9.507, 5.21, 9.14], [-0.056, 5.21, 9.141], [-12.748, 3.254, 9.13], [-9.57, 3.254, 9.134], [-6.391, 3.255, 9.27], [-3.172, 3.256, 9.269], [-3.183, 5.224, 9.306], [-6.381, 5.224, 9.307], [-11.16, 2.506, 9.78], [-11.158, 0.643, 10.038], [-8.012, 0.67, 10.072], [-1.552, 0.669, 10.072], [-7.994, 2.544, 10.09], [-1.569, 2.543, 10.088], [-4.782, 0.673, 10.164], [-4.781, 2.581, 10.186], [-11.152, 5.062, 11.808], [-8.704, 4.102, 12.346], [-0.845, 4.098, 12.343], [-4.78, 4.279, 12.345], [-2.74, 1.43, 13.708], [-6.825, 1.434, 13.714], [-11.157, 1.454, 13.901], [-8.981, 2.811, 14.723], [-0.581, 2.811, 14.717], [-4.78, 2.817, 14.747], [-2.663, 4.149, 15.815], [-6.896, 4.132, 15.834], [-11.154, 4.182, 15.906], [-4.779, 1.467, 17.145], [-9.027, 1.495, 17.1], [-0.545, 1.502, 17.095], [-6.907, 2.739, 18.254], [-11.159, 2.748, 18.244], [-2.661, 2.761, 18.244], [-4.797, 4.043, 19.386], [-9.019, 4.032, 19.387], [-0.534, 4.025, 19.392], [-6.912, 1.354, 20.671], [-11.18, 1.35, 20.63], [-2.647, 1.352, 20.635], [-9.056, 2.686, 21.735], [-0.536, 2.698, 21.763], [-4.772, 2.687, 21.738]]}, "structure_relaxed_in_r2scan": {"lattice_angstrom": [[0.0, 5.194, 0.0], [-12.754, 0.0, 0.0], [2.662, 0.979, 37.2]], "species": ["Te", "Te", "Te", "Te", "Te", "Te", "Pt", "Pt", "Pt", "Pt", "N", "N", "Ga", "Ga", "N", "Ga", "N", "Ga", "Ga", "N", "Ga", "Ga", "N", "N", "Ga", "N", "N", "Ga", "N", "N", "Ga", "Ga", "Ga", "N", "Ga", "Ga", "N", "N", "N", "N", "Ga", "Ga", "Ga", "N", "Ga", "N", "Ga", "N", "Ga", "N", "Ga", "N", "Ga", "N", "Ga", "N", "Ga", "N", "Ga", "N", "Ga", "N", "Ga", "N", "Ga", "N", "Ga", "N", "Ga", "N", "Ga", "N", "Ga", "N", "Ga", "N", "Ga", "N", "Ga", "N", "Ga", "N", "Ga", "N", "Ga", "N", "Ga", "N", "Ga", "N", "Ga", "N", "Ga", "N", "Ga", "N", "Ga", "N", "Ga", "N", "Ga", "N", "Ga", "N", "Ga", "N", "Ga", "Ga", "Ga", "N", "N", "N", "Ga", "N", "Ga", "Ga", "N", "N", "N", "N", "Ga", "Ga", "Ga", "Ga", "N", "N", "N", "N", "Ga", "Ga", "Ga", "N", "N", "N", "Ga", "Ga", "N", "Ga", "Ga", "Te", "Te", "Te", "Te", "Te", "Te", "Pt", "Pt", "Pt", "Te", "Te", "Te", "Te", "Te", "Te", "Pt", "Pt", "Pt", "Te", "Te", "Te", "Te", "Te", "Te", "Pt", "Pt", "Pt"], "cartesian_positions_angstrom": [[-5.272, 3.123, -14.436], [-1.113, 3.119, -14.429], [-9.572, 2.987, -14.135], [-7.144, 0.314, -13.26], [-11.989, 0.306, -13.26], [-3.188, 0.614, -12.98], [-5.338, 1.723, -11.957], [-1.041, 1.721, -11.957], [-11.036, 2.025, -11.696], [-8.101, 2.028, -11.696], [-1.561, 3.187, -10.248], [-4.816, 3.188, -10.248], [-4.834, 5.144, -10.156], [-1.544, 5.144, -10.158], [-11.138, 3.366, -10.043], [-11.14, 0.096, -10.028], [-7.995, 3.366, -10.042], [-7.993, 0.096, -10.028], [-3.189, 2.571, -9.366], [-3.189, 0.592, -9.287], [-0.003, 2.633, -9.226], [-6.374, 2.634, -9.226], [-0.014, 0.654, -9.136], [-6.365, 0.654, -9.136], [-9.567, 2.697, -9.144], [-9.566, 0.725, -9.088], [-3.189, 3.21, -7.452], [-3.189, 5.171, -7.415], [-0.01, 3.238, -7.35], [-6.368, 3.238, -7.35], [-0.01, 5.187, -7.319], [-6.368, 5.188, -7.319], [-9.566, 5.212, -7.28], [-9.566, 3.268, -7.283], [-1.616, 2.59, -6.471], [-4.761, 2.59, -6.471], [-4.757, 0.632, -6.447], [-1.621, 0.632, -6.446], [-11.174, 0.653, -6.404], [-7.957, 0.653, -6.404], [-7.956, 2.605, -6.423], [-11.176, 2.605, -6.423], [-4.775, -0.002, -4.607], [-4.778, 3.233, -4.614], [-1.602, -0.002, -4.607], [-1.599, 3.233, -4.614], [-11.163, -0.0, -4.581], [-11.163, 3.243, -4.582], [-7.968, -0.0, -4.581], [-7.968, 3.243, -4.583], [-6.377, 2.599, -3.682], [-6.377, 0.642, -3.682], [-3.188, 2.599, -3.682], [-3.188, 0.642, -3.682], [0.0, 2.599, -3.682], [0.0, 0.642, -3.682], [-9.565, 2.599, -3.682], [-9.565, 0.642, -3.682], [-3.188, 0.002, -1.841], [-3.188, 3.239, -1.841], [0.0, 0.002, -1.841], [0.0, 3.239, -1.841], [-9.565, 0.002, -1.841], [-9.565, 3.239, -1.841], [-6.377, 0.002, -1.841], [-6.377, 3.239, -1.841], [-4.783, 2.599, -0.92], [-4.783, 0.642, -0.92], [-1.594, 2.599, -0.92], [-1.594, 0.642, -0.92], [-11.16, 2.599, -0.92], [-11.16, 0.642, -0.92], [-7.971, 2.599, -0.92], [-7.971, 0.642, -0.92], [-1.594, 0.002, 0.92], [-1.594, 3.239, 0.92], [-11.16, 0.002, 0.92], [-11.16, 3.239, 0.92], [-7.971, 0.002, 0.92], [-7.971, 3.239, 0.92], [-4.783, 0.002, 0.92], [-4.783, 3.239, 0.92], [-3.188, 2.599, 1.841], [-3.188, 0.642, 1.841], [0.0, 2.599, 1.841], [0.0, 0.642, 1.841], [-9.565, 2.599, 1.841], [-9.565, 0.642, 1.841], [-6.377, 2.599, 1.841], [-6.377, 0.642, 1.841], [0.0, 0.002, 3.682], [0.0, 3.239, 3.682], [-9.565, 0.002, 3.682], [-9.565, 3.239, 3.682], [-6.377, 0.002, 3.682], [-6.377, 3.239, 3.682], [-3.188, 0.002, 3.682], [-3.188, 3.239, 3.682], [-1.604, 2.598, 4.595], [-1.596, 0.643, 4.597], [-11.16, 2.593, 4.57], [-11.16, 0.645, 4.574], [-7.962, 2.598, 4.595], [-7.97, 0.643, 4.597], [-4.782, 2.598, 4.622], [-4.782, 0.639, 4.612], [-11.159, 5.191, 6.4], [-7.939, 5.204, 6.442], [-1.625, 5.204, 6.443], [-11.159, 3.239, 6.402], [-1.619, 3.245, 6.437], [-7.946, 3.245, 6.436], [-4.782, 5.204, 6.475], [-4.782, 3.241, 6.473], [-0.014, 2.592, 7.275], [-9.55, 2.592, 7.274], [-9.575, 0.646, 7.3], [-12.744, 0.645, 7.301], [-6.373, 0.641, 7.389], [-3.191, 0.641, 7.39], [-3.196, 2.594, 7.406], [-6.369, 2.594, 7.405], [-9.509, 5.215, 9.14], [-0.053, 5.214, 9.141], [-12.746, 3.257, 9.128], [-9.572, 3.258, 9.128], [-6.389, 3.258, 9.265], [-3.175, 3.257, 9.268], [-3.186, 5.227, 9.309], [-6.378, 5.228, 9.308], [-11.158, 2.522, 9.822], [-11.158, 0.645, 10.043], [-8.01, 0.676, 10.057], [-1.553, 0.674, 10.06], [-7.999, 2.545, 10.079], [-1.564, 2.544, 10.081], [-4.782, 0.669, 10.158], [-4.784, 2.569, 10.176], [-11.154, 5.034, 11.794], [-8.718, 4.059, 12.357], [-0.838, 4.063, 12.353], [-4.796, 4.202, 12.386], [-2.75, 1.409, 13.684], [-6.807, 1.422, 13.681], [-11.156, 1.455, 13.867], [-8.967, 2.777, 14.725], [-0.593, 2.776, 14.718], [-4.779, 2.77, 14.787], [-2.669, 4.134, 15.82], [-6.895, 4.114, 15.858], [-11.152, 4.177, 15.873], [-4.775, 1.453, 17.167], [-9.026, 1.49, 17.113], [-0.533, 1.492, 17.108], [-6.902, 2.75, 18.27], [-11.158, 2.755, 18.235], [-2.662, 2.751, 18.251], [-4.791, 4.072, 19.372], [-9.019, 4.054, 19.376], [-0.536, 4.026, 19.367], [-6.904, 1.406, 20.684], [-11.166, 1.362, 20.62], [-2.643, 1.346, 20.628], [-9.065, 2.73, 21.732], [-0.532, 2.709, 21.744], [-4.748, 2.733, 21.731]]}}, {"contact_face": "(10-10)", "contact_strains_percent": [6.4, -6.9], "area_angstrom2": 66.2, "formula": "Ga65N64Pt9Te23", "electron_barrier_eV": 1.11, "hole_barrier_eV": 2.04, "interface_energy_J_per_m2": 1.77, "rough_electron_barriers_at_the_semiconductors_upper_and_lower_faces_from_the_field_in_its_middle_eV": [1.2, 1.02], "k_mesh": [4, 4, 1], "largest_force_eV_per_angstrom": 0.119, "relaxation_settled": true, "thickest_mixed_layer_angstrom": 0.0, "contact_atoms": 32, "contact_atoms_over_3.6_angstrom_from_the_semiconductors": 23, "structure_from_the_learned_potential": {"lattice_angstrom": [[6.377, 0.0, 0.0], [0.0, 10.388, 0.0], [-0.935, -2.363, 36.247]], "species": ["Pt", "Pt", "Pt", "Te", "Te", "Te", "Te", "Te", "Ga", "Ga", "N", "N", "N", "Ga", "N", "Ga", "N", "N", "Ga", "N", "N", "Ga", "Ga", "Ga", "Ga", "Ga", "Ga", "N", "N", "N", "Ga", "N", "N", "N", "N", "N", "Ga", "Ga", "Ga", "Ga", "Ga", "N", "Ga", "N", "Ga", "N", "Ga", "N", "Ga", "N", "Ga", "N", "Ga", "N", "Ga", "N", "Ga", "N", "Ga", "N", "Ga", "N", "Ga", "N", "Ga", "N", "Ga", "N", "Ga", "N", "Ga", "N", "Ga", "N", "Ga", "N", "Ga", "N", "Ga", "N", "Ga", "N", "Ga", "N", "Ga", "N", "Ga", "N", "Ga", "N", "Ga", "N", "Ga", "N", "Ga", "N", "Ga", "N", "Ga", "N", "Ga", "N", "Ga", "N", "Ga", "Ga", "Ga", "Ga", "N", "N", "N", "N", "N", "Ga", "N", "Ga", "N", "N", "Ga", "Ga", "Ga", "N", "Ga", "Ga", "Ga", "N", "N", "N", "Ga", "Ga", "N", "N", "N", "N", "Ga", "Ga", "Ga", "Te", "Te", "Te", "Te", "Te", "Te", "Pt", "Pt", "Pt", "Te", "Te", "Te", "Te", "Te", "Te", "Pt", "Pt", "Pt", "Te", "Te", "Te", "Te", "Te", "Te"], "cartesian_positions_angstrom": [[1.281, 5.069, -14.274], [3.089, 1.627, -14.226], [5.083, 8.396, -14.14], [3.537, 4.124, -13.307], [5.17, 0.391, -12.927], [1.443, 6.815, -12.312], [1.38, 2.026, -11.998], [4.658, 7.191, -11.89], [4.782, 10.386, -10.22], [1.594, 5.191, -10.141], [4.768, 8.39, -10.139], [1.618, 3.235, -10.103], [4.802, 3.253, -10.083], [1.589, 10.38, -10.076], [1.583, 8.501, -10.036], [4.783, 5.084, -9.906], [3.226, 0.632, -9.245], [6.336, 0.636, -9.226], [3.25, 2.596, -9.229], [3.165, 5.843, -9.183], [0.019, 5.84, -9.176], [0.04, 7.801, -9.187], [6.342, 2.605, -9.198], [3.124, 7.807, -9.175], [3.203, 10.386, -7.367], [6.364, 10.381, -7.359], [3.173, 5.174, -7.321], [3.183, 3.224, -7.36], [3.198, 8.431, -7.344], [6.358, 8.427, -7.349], [0.013, 5.18, -7.316], [0.013, 3.23, -7.345], [1.596, 0.63, -6.464], [4.779, 5.825, -6.438], [4.782, 0.643, -6.443], [1.595, 5.843, -6.424], [1.6, 2.586, -6.437], [1.59, 7.802, -6.431], [4.784, 2.6, -6.438], [4.78, 7.782, -6.425], [4.782, 0.001, -4.596], [4.782, 8.432, -4.596], [4.782, 5.19, -4.589], [4.782, 3.237, -4.6], [1.595, 0.004, -4.602], [1.593, 8.436, -4.599], [1.595, 5.19, -4.584], [1.595, 3.234, -4.6], [3.188, 7.792, -3.682], [3.188, 5.836, -3.682], [3.188, 2.599, -3.682], [3.188, 0.642, -3.682], [6.377, 7.792, -3.682], [6.377, 5.836, -3.682], [6.377, 2.599, -3.682], [6.377, 0.642, -3.682], [6.377, 0.002, -1.841], [6.377, 8.433, -1.841], [6.377, 5.196, -1.841], [6.377, 3.239, -1.841], [3.188, 0.002, -1.841], [3.188, 8.433, -1.841], [3.188, 5.196, -1.841], [3.188, 3.239, -1.841], [4.783, 7.792, -0.92], [4.783, 5.836, -0.92], [4.783, 2.599, -0.92], [4.783, 0.642, -0.92], [1.594, 7.792, -0.92], [1.594, 5.836, -0.92], [1.594, 2.599, -0.92], [1.594, 0.642, -0.92], [1.594, 0.002, 0.92], [1.594, 8.433, 0.92], [1.594, 5.196, 0.92], [1.594, 3.239, 0.92], [4.783, 0.002, 0.92], [4.783, 8.433, 0.92], [4.783, 5.196, 0.92], [4.783, 3.239, 0.92], [6.377, 7.792, 1.841], [6.377, 5.836, 1.841], [6.377, 2.599, 1.841], [6.377, 0.642, 1.841], [3.188, 7.792, 1.841], [3.188, 5.836, 1.841], [3.188, 2.599, 1.841], [3.188, 0.642, 1.841], [3.188, 0.002, 3.682], [3.188, 8.433, 3.682], [3.188, 5.196, 3.682], [3.188, 3.239, 3.682], [6.377, 0.002, 3.682], [6.377, 8.433, 3.682], [6.377, 5.196, 3.682], [6.377, 3.239, 3.682], [1.595, 7.794, 4.591], [1.596, 5.839, 4.596], [1.596, 2.596, 4.581], [1.594, 0.641, 4.602], [4.783, 7.793, 4.593], [4.781, 5.836, 4.598], [4.78, 2.596, 4.589], [4.783, 0.641, 4.607], [1.603, 5.211, 6.428], [4.781, 5.196, 6.428], [1.594, 10.386, 6.435], [4.786, 10.395, 6.443], [1.592, 3.251, 6.428], [4.783, 8.438, 6.448], [4.773, 3.234, 6.448], [1.6, 8.431, 6.449], [6.375, 5.843, 7.325], [0.011, 2.578, 7.303], [3.179, 0.644, 7.357], [3.163, 2.594, 7.328], [0.011, 0.63, 7.37], [3.2, 5.827, 7.363], [6.378, 7.795, 7.34], [3.195, 7.779, 7.343], [0.049, 5.209, 9.155], [6.374, 3.251, 9.165], [3.228, 10.404, 9.204], [3.164, 5.207, 9.231], [6.353, 10.396, 9.248], [3.201, 8.447, 9.225], [6.374, 8.447, 9.226], [3.15, 3.252, 9.24], [4.774, 2.459, 9.809], [1.595, 7.727, 10.009], [1.592, 5.872, 10.055], [4.813, 5.78, 10.064], [1.6, 0.676, 10.114], [4.781, 0.657, 10.092], [4.783, 7.755, 10.098], [1.549, 2.606, 10.141], [5.16, 5.345, 11.915], [1.969, 10.159, 12.133], [1.03, 3.969, 12.464], [4.923, 7.829, 12.743], [6.13, 0.41, 13.748], [4.007, 3.833, 13.778], [1.645, 7.113, 14.108], [6.36, 2.896, 14.776], [1.718, 9.562, 15.128], [3.955, 6.233, 15.079], [3.947, 8.616, 16.256], [6.348, 5.415, 15.97], [2.119, 1.696, 15.987], [5.284, 2.122, 17.182], [0.697, 8.881, 17.584], [2.993, 5.318, 17.519], [1.077, 1.047, 18.414], [2.951, 7.813, 18.632], [5.313, 4.471, 18.495], [3.241, -0.079, 19.598], [5.22, 6.822, 19.816], [1.232, 3.558, 19.479], [4.394, 3.577, 21.069], [6.393, 0.334, 20.786], [1.856, 7.155, 21.026]]}, "structure_relaxed_in_r2scan": {"lattice_angstrom": [[6.377, 0.0, 0.0], [0.0, 10.388, 0.0], [-0.857, -2.422, 36.316]], "species": ["Pt", "Pt", "Pt", "Te", "Te", "Te", "Te", "Te", "Ga", "Ga", "N", "N", "N", "Ga", "N", "Ga", "N", "N", "Ga", "N", "N", "Ga", "Ga", "Ga", "Ga", "Ga", "Ga", "N", "N", "N", "Ga", "N", "N", "N", "N", "N", "Ga", "Ga", "Ga", "Ga", "Ga", "N", "Ga", "N", "Ga", "N", "Ga", "N", "Ga", "N", "Ga", "N", "Ga", "N", "Ga", "N", "Ga", "N", "Ga", "N", "Ga", "N", "Ga", "N", "Ga", "N", "Ga", "N", "Ga", "N", "Ga", "N", "Ga", "N", "Ga", "N", "Ga", "N", "Ga", "N", "Ga", "N", "Ga", "N", "Ga", "N", "Ga", "N", "Ga", "N", "Ga", "N", "Ga", "N", "Ga", "N", "Ga", "N", "Ga", "N", "Ga", "N", "Ga", "N", "Ga", "Ga", "Ga", "Ga", "N", "N", "N", "N", "N", "Ga", "N", "Ga", "N", "N", "Ga", "Ga", "Ga", "N", "Ga", "Ga", "Ga", "N", "N", "N", "Ga", "Ga", "N", "N", "N", "N", "Ga", "Ga", "Ga", "Te", "Te", "Te", "Te", "Te", "Te", "Pt", "Pt", "Pt", "Te", "Te", "Te", "Te", "Te", "Te", "Pt", "Pt", "Pt", "Te", "Te", "Te", "Te", "Te", "Te"], "cartesian_positions_angstrom": [[1.06, 5.075, -14.234], [2.956, 1.741, -14.262], [4.875, 8.466, -14.139], [3.424, 4.225, -13.36], [5.043, 0.459, -12.943], [1.421, 6.738, -12.313], [1.304, 1.925, -12.034], [4.912, 7.287, -11.89], [4.792, 10.407, -10.213], [1.592, 5.162, -10.133], [4.81, 8.413, -10.139], [1.614, 3.22, -10.121], [4.805, 3.27, -10.061], [1.593, 10.383, -10.081], [1.597, 8.511, -10.03], [4.786, 5.094, -9.898], [3.23, 0.642, -9.242], [6.341, 0.644, -9.212], [3.241, 2.604, -9.243], [3.166, 5.851, -9.193], [0.026, 5.852, -9.169], [0.076, 7.818, -9.155], [6.352, 2.61, -9.208], [3.137, 7.812, -9.195], [3.206, 10.39, -7.375], [6.366, 10.391, -7.359], [3.178, 5.178, -7.332], [3.184, 3.229, -7.361], [3.212, 8.433, -7.352], [6.366, 8.436, -7.327], [0.016, 5.18, -7.32], [0.018, 3.233, -7.343], [1.601, 0.632, -6.462], [4.782, 5.827, -6.438], [4.782, 0.646, -6.439], [1.601, 5.845, -6.427], [1.604, 2.589, -6.438], [1.604, 7.805, -6.432], [4.784, 2.602, -6.444], [4.784, 7.783, -6.422], [4.782, 0.002, -4.596], [4.782, 8.433, -4.593], [4.782, 5.19, -4.591], [4.783, 3.238, -4.602], [1.596, 0.005, -4.604], [1.596, 8.437, -4.6], [1.595, 5.191, -4.587], [1.596, 3.236, -4.599], [3.188, 7.792, -3.682], [3.188, 5.836, -3.682], [3.188, 2.599, -3.682], [3.188, 0.642, -3.682], [6.377, 7.792, -3.682], [6.377, 5.836, -3.682], [6.377, 2.599, -3.682], [6.377, 0.642, -3.682], [6.377, 0.002, -1.841], [6.377, 8.433, -1.841], [6.377, 5.196, -1.841], [6.377, 3.239, -1.841], [3.188, 0.002, -1.841], [3.188, 8.433, -1.841], [3.188, 5.196, -1.841], [3.188, 3.239, -1.841], [4.783, 7.792, -0.92], [4.783, 5.836, -0.92], [4.783, 2.599, -0.92], [4.783, 0.642, -0.92], [1.594, 7.792, -0.92], [1.594, 5.836, -0.92], [1.594, 2.599, -0.92], [1.594, 0.642, -0.92], [1.594, 0.002, 0.92], [1.594, 8.433, 0.92], [1.594, 5.196, 0.92], [1.594, 3.239, 0.92], [4.783, 0.002, 0.92], [4.783, 8.433, 0.92], [4.783, 5.196, 0.92], [4.783, 3.239, 0.92], [6.377, 7.792, 1.841], [6.377, 5.836, 1.841], [6.377, 2.599, 1.841], [6.377, 0.642, 1.841], [3.188, 7.792, 1.841], [3.188, 5.836, 1.841], [3.188, 2.599, 1.841], [3.188, 0.642, 1.841], [3.188, 0.002, 3.682], [3.188, 8.433, 3.682], [3.188, 5.196, 3.682], [3.188, 3.239, 3.682], [6.377, 0.002, 3.682], [6.377, 8.433, 3.682], [6.377, 5.196, 3.682], [6.377, 3.239, 3.682], [1.595, 7.791, 4.595], [1.597, 5.837, 4.594], [1.595, 2.593, 4.588], [1.594, 0.64, 4.593], [4.782, 7.791, 4.595], [4.781, 5.835, 4.593], [4.78, 2.592, 4.595], [4.783, 0.639, 4.596], [1.602, 5.208, 6.436], [4.779, 5.193, 6.432], [1.593, 10.388, 6.44], [4.784, 10.398, 6.447], [1.591, 3.248, 6.429], [4.782, 8.438, 6.438], [4.77, 3.234, 6.442], [1.6, 8.43, 6.44], [6.373, 5.845, 7.321], [0.006, 2.571, 7.312], [3.182, 0.64, 7.343], [3.163, 2.584, 7.338], [0.006, 0.628, 7.351], [3.2, 5.83, 7.361], [6.374, 7.796, 7.334], [3.197, 7.783, 7.342], [0.037, 5.204, 9.16], [6.368, 3.256, 9.159], [3.19, 10.42, 9.233], [3.166, 5.202, 9.24], [6.378, 10.408, 9.267], [3.2, 8.449, 9.21], [6.375, 8.448, 9.204], [3.147, 3.257, 9.234], [4.77, 2.459, 9.824], [1.597, 7.705, 9.944], [1.586, 5.862, 10.055], [4.808, 5.794, 10.074], [1.599, 0.677, 10.078], [4.778, 0.656, 10.06], [4.787, 7.774, 10.088], [1.543, 2.553, 10.105], [5.174, 5.391, 11.933], [2.138, 10.126, 12.458], [1.034, 3.958, 12.471], [4.93, 7.902, 12.691], [6.179, 0.463, 13.749], [4.045, 3.819, 13.79], [1.671, 7.057, 14.159], [6.402, 2.922, 14.781], [1.756, 9.522, 15.142], [3.978, 6.17, 15.119], [3.958, 8.518, 16.314], [6.368, 5.424, 15.967], [2.141, 1.684, 16.036], [5.289, 2.19, 17.204], [0.691, 8.976, 17.56], [2.936, 5.298, 17.614], [1.081, 1.113, 18.434], [2.904, 7.798, 18.685], [5.295, 4.489, 18.548], [3.221, -0.111, 19.658], [5.166, 6.782, 19.888], [1.242, 3.626, 19.491], [4.313, 3.585, 21.116], [6.348, 0.391, 20.756], [1.766, 7.198, 21.081]]}}], "notes_on_the_results": {"notes": ["the search could add or remove atoms at the chemical potentials given, as if from a reservoir, and the interface energy includes what that gained; had the two crystals been their only source, with pure elements left over, the same cells would give 2.01 J/m², or less if those elements reacted in turn"]}, "run_times": ["structure search with the learned potential PET-MAD, 2 runs (161 to 166 atoms): 474 to 482 s each on 16 vCPUs (Intel Xeon).", "r²SCAN relaxation in our DFT code, 2 runs (161 to 166 atoms): 322 to 563 s each on 16 vCPUs (AMD EPYC, Intel Xeon).", "r²SCAN single point in our DFT code (166 atoms): 1,000 s on 16 vCPUs (AMD EPYC).", "r²SCAN single point in our DFT code (161 atoms): 196 s on 16 vCPUs (AMD EPYC)."]}